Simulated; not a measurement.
{"formula": "SrB2Br8", "space_group": "C2/c", "property": "spin–orbit splittings at the band edges", "method": {"name": "r²SCAN with spin–orbit coupling", "program": "dft", "known_error": "In our tests on 11 semiconductors with no atom heavier than tellurium, r²SCAN's split-off energies were typically 5% under the measured ones (in Carrier and Wei, arXiv:cond-mat/0403409), while its gaps are usually too narrow, and its spin splittings have had only one test against measurement (Sakano et al., arXiv:1205.3005)."}, "notes": ["The bands, and so the gap, were made self-consistent with spin–orbit coupling, with no atom moved.", "The crystal has an inversion, which with time reversal keeps every level twofold, so no band's spins are split.", "Coordinates of k are in the reciprocal axes of the conventional cell.", "The remaining notes are on the crystal's structure and ground state.", "The gap of a halide in r²SCAN+rVV10 is typically 25 to 35% too narrow, by our tests."], "values": {"r²SCAN_gap_without_the_coupling_eV": 4.72, "r²SCAN_gap_with_the_coupling_eV": 4.65, "valence_top_at": "near k = (0, 0.46, 0.5)", "conduction_bottom_at": "near k = (1.08, 0, −0.25)", "valence_spin_splitting_meV": 0, "valence_spin_splitting_coefficient_α_eV_Å": 0, "conduction_spin_splitting_meV": 0, "conduction_spin_splitting_coefficient_α_eV_Å": 0}, "structure": {"cell": {"a": 16.561, "b": 9.519, "c": 10.254, "beta": 126.76}, "sites": [["Sr", "4e", 0, 0.0359, 0.25], ["B", "8f", 0.1008, 0.2592, 0.0623], ["Br", "8f", 0.049, 0.1906, 0.5791], ["Br", "8f", 0.1102, 0.4442, -0.0099], ["Br", "8f", 0.1481, 0.2639, 0.2977], ["Br", "8f", 0.1855, 0.1135, 0.0489]], "relaxed_in": "r²SCAN+rVV10", "starting_structure": "a calculated one from the Alexandria database"}, "ground_state": {"method": "r²SCAN+rVV10", "program": "dft", "energy_above_hull_meV_per_atom": 28, "magnetic_order": "none"}, "notes_on_the_results": {"notes": ["Without the coupling, neither edge is a threefold level that lies clear of the other bands, so no split-off energy is given."]}, "run_times": {"this_property": ["r²SCAN single point (22 atoms, 16 k-points): 15 s on 4 vCPUs (Intel Xeon).", "r²SCAN single point (22 atoms, 72 k-points): 13 s on 16 vCPUs (Intel Xeon).", "r²SCAN single point with band energies, 2 runs (22 atoms, 16 k-points): 16 s (bands at 47 k-points) and 17 s (bands at 26 k-points) on 16 vCPUs (Intel Xeon).", "r²SCAN+SOC single point with band energies (22 atoms, 16 k-points, with a search for the band edges over many further k-points): 45 s on 16 vCPUs (Intel Xeon).", "Together these used 25 vCPU-minutes."]}}